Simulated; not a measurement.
{"series": "Core levels of SiClx, as free molecules", "what_changes": "the number of Cl", "about": "These values are gathered from the members' own records, and the series may have further members that aren't given here. A pair of members is compared in the methods that have both. The methods disagree on it if two put it in opposite orders, each by more than any stated margin, and it's otherwise too close to tell if one is within that margin. Signs are counted likewise. A percentage is null where the mean size is within the margin. Agreement between methods doesn't show that they're right.", "quantities": [{"quantity": "Si 2p3/2 binding energy from the vacuum level, in eV", "methods_and_checks": ["Plane-wave PAW DFT in VASP 6.6.1, as the difference of total energies with and without a core hole, corrected on a surface for the hole's periodic images. Each functional takes the same structure, which r²SCAN+rVV10 in our DFT code relaxed, mostly from a learned potential's proposal. Each element's binding energies are tied to one measured line, so the functionals' agreement on their size shows little, and it's their changes between members that test them. The runs have a frozen core, and on our test molecules r²SCAN's 2p shifts of Al, Si, P and S were on average 6 to 7% larger than all-electron PySCF's, by up to 0.6 eV, and some metals' were off by as large a share or more. A small shift whose initial- and final-state parts nearly cancel can be off by a larger one. A member with unlike atoms of an element gives the sort that its note names. Unless the quantity names an element, that atom can be of another element from one member to the next, as the one that binds comes first. Outside metals each face has its own zero, its vacuum level, so a change of binding energy between faces includes that of their potentials, and spectra wouldn't show it as it stands. Members can differ in their site and coverage, and their own records have the known errors."], "members": [{"member": "SiCl2", "note": "2p3/2 of Si bonded to 2 Cl", "r²SCAN": 109.23, "HSE06": 109.43, "RPBE": 109.07, "PBEsol": 109.23}, {"member": "SiCl4", "note": "2p3/2 of Si bonded to 4 Cl", "r²SCAN": 110.2, "HSE06": 110.28, "RPBE": 109.91, "PBEsol": 109.99}], "agreement": {"margin": 0.1, "all methods": {"on_each_member's_sign": {"agree": 2, "disagree": 0}, "on_each_pair's_order": {"agree": 1, "disagree": 0}}, "HSE06 against r²SCAN": {"on_each_member's_sign": {"agree": 2, "disagree": 0}, "on_each_pair's_order": {"agree": 1, "disagree": 0}, "mean_difference": 0.14, "mean_absolute_difference_as_percent_of_the_mean_size": 0.1, "mean_absolute_difference_in_changes_between_members_as_percent_of_their_mean_size": 12.4}, "RPBE against r²SCAN": {"on_each_member's_sign": {"agree": 2, "disagree": 0}, "on_each_pair's_order": {"agree": 1, "disagree": 0}, "mean_difference": -0.225, "mean_absolute_difference_as_percent_of_the_mean_size": 0.2, "mean_absolute_difference_in_changes_between_members_as_percent_of_their_mean_size": 13.4}, "PBEsol against r²SCAN": {"on_each_member's_sign": {"agree": 2, "disagree": 0}, "on_each_pair's_order": {"agree": 1, "disagree": 0}, "mean_difference": -0.105, "mean_absolute_difference_as_percent_of_the_mean_size": 0.1, "mean_absolute_difference_in_changes_between_members_as_percent_of_their_mean_size": 21.6}}}, {"quantity": "Cl 2p3/2 binding energy from the vacuum level, in eV", "methods_and_checks": ["Plane-wave PAW DFT in VASP 6.6.1, as the difference of total energies with and without a core hole, corrected on a surface for the hole's periodic images. Each functional takes the same structure, which r²SCAN+rVV10 in our DFT code relaxed, mostly from a learned potential's proposal. Each element's binding energies are tied to one measured line, so the functionals' agreement on their size shows little, and it's their changes between members that test them. The runs have a frozen core, and on our test molecules r²SCAN's 2p shifts of Al, Si, P and S were on average 6 to 7% larger than all-electron PySCF's, by up to 0.6 eV, and some metals' were off by as large a share or more. A small shift whose initial- and final-state parts nearly cancel can be off by a larger one. A member with unlike atoms of an element gives the sort that its note names. Unless the quantity names an element, that atom can be of another element from one member to the next, as the one that binds comes first. Outside metals each face has its own zero, its vacuum level, so a change of binding energy between faces includes that of their potentials, and spectra wouldn't show it as it stands. Members can differ in their site and coverage, and their own records have the known errors."], "members": [{"member": "SiCl2", "note": "2p3/2 of Cl bonded to Si", "r²SCAN": 206.13, "HSE06": 206.1, "RPBE": 206.06, "PBEsol": 206.15}, {"member": "SiCl4", "note": "2p3/2 of Cl bonded to Si", "r²SCAN": 206.72, "HSE06": 206.72, "RPBE": 206.6, "PBEsol": 206.69}], "agreement": {"margin": 0.1, "all methods": {"on_each_member's_sign": {"agree": 2, "disagree": 0}, "on_each_pair's_order": {"agree": 1, "disagree": 0}}, "HSE06 against r²SCAN": {"on_each_member's_sign": {"agree": 2, "disagree": 0}, "on_each_pair's_order": {"agree": 1, "disagree": 0}, "mean_difference": -0.015, "mean_absolute_difference_as_percent_of_the_mean_size": 0.0, "mean_absolute_difference_in_changes_between_members_as_percent_of_their_mean_size": 5.1}, "RPBE against r²SCAN": {"on_each_member's_sign": {"agree": 2, "disagree": 0}, "on_each_pair's_order": {"agree": 1, "disagree": 0}, "mean_difference": -0.095, "mean_absolute_difference_as_percent_of_the_mean_size": 0.0, "mean_absolute_difference_in_changes_between_members_as_percent_of_their_mean_size": 8.5}, "PBEsol against r²SCAN": {"on_each_member's_sign": {"agree": 2, "disagree": 0}, "on_each_pair's_order": {"agree": 1, "disagree": 0}, "mean_difference": -0.005, "mean_absolute_difference_as_percent_of_the_mean_size": 0.0, "mean_absolute_difference_in_changes_between_members_as_percent_of_their_mean_size": 8.5}}}]}